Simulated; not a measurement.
{"formula": "RhPO4", "space_group": "Imma", "property": "band gap under pressure", "method": {"name": "r²SCAN, from cells of slightly less and more volume with the shape and atoms relaxed, at 0 K", "program": "dft", "known_error": "In our tests of r²SCAN on nine mostly stiff crystals without moments, the gap's dE/d ln V was on average 1.0 eV from the measured one and its dE/dP 7 meV per GPa, though a soft crystal's error per GPa can be many times that."}, "notes": ["The remaining notes are on the crystal's structure and ground state.", "In our tests on compounds of Rh, Ir, Pd, Pt or Au with oxygen or a halogen, the gap in r²SCAN was typically 30 to 50% narrower than HSE06's, which may itself be too wide."], "values": {"gap_slope_with_pressure_meV_per_GPa": 31.0, "gap_slope_with_log_volume_eV": -3.85, "least_direct_gap_slope_with_log_volume_eV": -3.83, "hydrostatic_bulk_modulus_GPa": 124}, "structure": {"cell": {"a": 10.419, "b": 13.165, "c": 6.413}, "sites": [["Rh", "4a", 0, 0, 0], ["Rh", "8g", 0.25, 0.1314, 0.25], ["P", "4e", 0, 0.25, 0.0808], ["P", "8g", 0.25, 0.5758, 0.25], ["O", "8h", 0, 0.1535, 0.9522], ["O", "8i", 0.1223, 0.25, 0.2267], ["O", "16j", 0.1373, 0.0069, 0.2223], ["O", "16j", 0.2243, 0.1386, 0.5604]], "relaxed_in": "r²SCAN", "starting_structure": "a calculated one from the Materials Project"}, "ground_state": {"method": "r²SCAN", "program": "dft", "energy_above_hull_meV_per_atom": 0, "band_gap_eV": 1.51, "magnetic_order": "none"}, "notes_on_the_results": {"notes": ["With 2% less and more volume (steps of 0.02 in ln V), and the shape and atoms relaxed, the pressure changes by +2.57 and −2.38 GPa, which is a bulk modulus of 124 GPa. Each 1% of volume changes a by 0.42%, b by 0.31% and c by 0.27%.", "The r²SCAN gap changes by +76 meV when squeezed and by −78 meV when stretched, so dE/d ln V is −3.85 eV and dE/dP is 31.0 meV per GPa.", "The least direct gap changes by +75 meV when squeezed and by −78 meV when stretched, so its dE/d ln V is −3.83 eV and its dE/dP is 30.9 meV per GPa."]}, "run_times": {"this_property": ["r²SCAN relaxation in a fixed cell, 6 runs (36 atoms, 96 k-points): from 16 s (2 steps) to 59 s (6 steps) on 16 vCPUs (AMD EPYC), summing to 3.6 min.", "r²SCAN single point with band energies, 3 runs (36 atoms, 24 k-points, bands at 43 k-points): 17 to 25 s each on 16 vCPUs (AMD EPYC), summing to 61 s.", "Together these used 73 vCPU-minutes."]}}